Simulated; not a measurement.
{"material": "amorphous SiO₂/largely crystalline HfO₂ with an oxide layer of 75% Nb and 25% Y", "family": "dipole layers between amorphous silica and largely crystalline hafnia", "design": {"dopant": "Y", "codopant": "Nb", "share": 75}, "added_cations_1e14_per_cm2": {"Nb": 5.44, "Y": 1.81}, "method": "Learned potentials made this structure. NEP89 quenched the two films, and PET-MAD relaxed them, and then, with every mass set to 25 u, melted the middle of the stack at 5000 K, held it at 3200 K for 4.5 ps, cooled it to 1400 K in 9 ps and then to 100 K, and relaxed it. r²SCAN at 500 eV (PAW, Γ point, dipole correction) then relaxed it for up to 12 steps, towards 0.12 eV/Å. Atoms tagged 0 stayed where the potentials put them, and those tagged 2 moved as one body. The undoped stacks' and crystalline oxides' values were calculated beforehand in the DFT code, with the same PAW files. A threshold shift is the vacuum step of a blank, which is the same stack with a layer of HfO₂, less this stack's.", "check_against_measurements": "This method missed its check: for six elements, differences between mean shifts were 0.32 V off, where 0.25 was allowed and predicting no change gives 0.44. That supports a large change's direction, and not its size. The other quantities are unchecked. No measured shift was compared for Nb. Measured with Y alone, in other stacks: −0.14 V for 0.1 nm of its oxide, and −0.22 V for 0.7 nm (Zheng et al., IEEE Transactions on Electron Devices, 2022).", "limits": "There is no silicon channel, gate metal or fixed charge, and the layer was put at the interface by hand. The potentials have no explicit long-range electrostatics. PET-MAD's energies favour large dipoles more than r²SCAN's do, so it probably exaggerates differences between layers. The slab's free faces can set its gap. The melt's height is fixed by an assumed volume for each oxide, which the added thickness mostly repeats.", "note": "This is one small glass. Its step scatters from glass to glass by 0.6 to 1.2 V, depending on the layer, so only the mean of many is a prediction. A state's shares are as the DFT code divides it among the atoms, and another division would give other shares.", "zero_of_the_shifts": "The blank only adds HfO₂ to HfO₂, which should shift nothing, yet its vacuum step lies 0.26 ± 0.05 V from that of the stack with no layer, for an unknown cause. So the zero of these shifts is unsure by about that much, and those from the blank were mostly more negative than the measured ones. This layer's mean shift is negative from the blank and positive from the stack with no layer, so the calculation doesn't show which way it moves a threshold.", "threshold_shift_of_all_cells_V": {"mean": -0.268, "standard_error": 0.062, "cells": 126, "mean_from_the_stack_with_no_layer": 0.007}, "r2SCAN": {"vacuum_step_hafnia_less_silica_eV": -2.052, "slab_gap_eV": 3.535, "highest_filled_state_shares": {"O": 0.96, "Si": 0.02, "Hf": 0.0, "Nb": 0.01, "Y": 0.01}, "lowest_empty_state_shares": {"O": 0.32, "Si": 0.0, "Hf": 0.03, "Nb": 0.64, "Y": 0.0}, "threshold_shift_V": 0.757, "largest_force_left_eV_per_angstrom": 0.083, "dopants": {"Nb": {"effective_coordination_number": 4.41, "oxygen_bond_angstrom": 1.906, "share_of_its_oxygens_on_Si": 0.3, "share_of_its_oxygens_on_Hf": 0.39}, "Y": {"effective_coordination_number": 4.88, "oxygen_bond_angstrom": 2.211, "share_of_its_oxygens_on_Si": 0.27, "share_of_its_oxygens_on_Hf": 0.55}}, "Si_O_Si_bridges": 43, "oxygens_on_one_Si": 10, "O_O_bonds": 0}, "structure_from_the_learned_potentials": {"cell_angstrom": [10.5, 10.5, 30.0], "elements": "O O Si O O O O Si O O O Si O O O Si O Si Si O O O O O O O Si O Si Si O O O Si O O Si O Si O Si O O O O Si O O Si O Si O O O O Si O O Si O O Si Si O O Si Si O Si Si O O O O Hf O O O O O O O O O Hf Hf O Hf Hf O O Hf O Hf O O O Hf O Hf Hf O O O O O O Hf Hf O O O Hf Hf O O Hf O Hf O O Hf O O O Hf O O O O Hf Hf O Hf O O O Hf O O O O Hf Hf O O O O O O Nb Nb O Nb O O Nb O O Nb O Y O Nb O O O O Y O", "tags": "10001001100001100100101100100110101011111001100111110011100001001111001122121112221222121112211211212121222122111212121122221221111222112111212111111111111111111111111111", "positions_angstrom": [[6.49, 9.31, 10.008], [10.329, 9.98, 5.608], [3.38, 1.358, 6.311], [6.757, 5.049, 8.504], [0.833, 9.271, 10.021], [6.169, 8.656, 5.807], [4.841, 9.188, 7.99], [3.872, 7.24, 10.771], [5.732, 4.884, 13.585], [3.032, 5.545, 5.382], [8.821, 7.913, 5.683], [7.364, 7.682, 6.351], [7.902, 3.769, 6.536], [7.874, 7.211, 10.341], [4.12, 3.382, 12.287], [0.332, 0.782, 6.426], [10.494, 8.426, 7.716], [4.08, 2.109, 9.322], [10.331, 9.633, 8.805], [9.469, 2.91, 8.532], [9.032, 4.882, 10.551], [4.723, 3.605, 9.132], [4.611, 6.228, 9.705], [5.047, 0.842, 9.727], [10.488, 4.592, 6.827], [1.016, 7.548, 5.417], [10.012, 3.806, 9.822], [3.54, 8.05, 6.045], [9.413, 3.357, 6.971], [4.859, 6.232, 13.68], [1.031, 4.724, 12.622], [0.295, 0.471, 8.029], [10.466, 2.811, 11.007], [10.304, 8.426, 6.086], [4.413, 6.829, 12.232], [1.853, 0.997, 5.99], [1.036, 8.117, 11.142], [4.842, 0.949, 15.411], [3.229, 2.028, 12.032], [6.603, 2.504, 12.775], [0.536, 3.143, 12.478], [9.912, 2.078, 6.104], [6.963, 6.157, 6.047], [6.191, 4.549, 11.062], [0.809, 4.646, 9.288], [3.625, 4.202, 6.148], [1.872, 6.428, 7.548], [10.273, 7.123, 11.242], [7.693, 8.48, 9.397], [4.053, 8.822, 10.421], [5.571, 4.894, 9.625], [9.886, 2.929, 13.6], [3.558, 1.579, 7.918], [3.666, 2.724, 5.459], [4.013, 0.736, 12.496], [5.035, 9.73, 9.511], [2.904, 2.112, 10.424], [4.324, 0.111, 5.844], [2.386, 6.914, 6.064], [5.187, 4.408, 6.516], [7.48, 7.823, 7.95], [8.868, 6.344, 11.244], [4.714, 9.126, 6.388], [2.556, 3.998, 7.372], [1.23, 8.865, 12.565], [0.531, 8.818, 14.045], [5.713, 3.764, 12.422], [1.8, 2.209, 12.802], [6.7, 4.818, 6.893], [1.29, 4.928, 7.784], [8.235, 6.407, 12.746], [8.841, 9.619, 9.363], [6.416, 5.73, 24.553], [1.165, 8.484, 22.793], [2.961, 3.275, 19.305], [1.157, 5.756, 22.601], [9.991, 7.171, 20.275], [1.296, 1.909, 18.885], [4.67, 2.194, 19.1], [4.669, 8.486, 22.781], [4.668, 0.51, 22.596], [6.416, 0.48, 24.549], [3.116, 2.254, 17.157], [2.913, 5.731, 24.547], [9.918, 9.604, 23.09], [8.164, 1.766, 24.186], [2.983, 4.673, 20.98], [8.164, 7.015, 24.183], [1.189, 0.658, 20.507], [2.897, 1.9, 20.826], [1.389, 4.536, 19.053], [4.665, 1.768, 24.18], [4.664, 3.234, 22.79], [4.764, 0.864, 20.62], [6.452, 4.621, 20.914], [9.915, 8.168, 24.618], [7.478, 5.132, 18.652], [8.328, 0.998, 20.607], [6.413, 8.171, 24.605], [4.592, 6.05, 20.358], [4.665, 7.02, 24.174], [9.647, 10.378, 17.386], [6.413, 2.921, 24.614], [4.733, 7.602, 18.852], [1.161, 3.231, 22.79], [9.912, 5.726, 24.553], [8.171, 8.48, 22.793], [9.745, 8.851, 18.924], [9.91, 4.35, 23.083], [9.912, 2.919, 24.611], [10.147, 7.484, 17.486], [9.778, 4.628, 20.778], [8.076, 6.024, 20.418], [2.912, 4.352, 23.083], [9.911, 9.921, 20.891], [2.919, 8.17, 24.604], [3.152, 8.907, 19.021], [9.919, 0.478, 24.562], [10.212, 3.264, 18.924], [2.621, 7.128, 20.056], [2.913, 2.92, 24.61], [2.918, 9.603, 23.079], [8.171, 0.505, 22.605], [4.666, 5.755, 22.598], [3.149, 10.029, 17.271], [1.164, 1.767, 24.182], [2.92, 0.479, 24.547], [9.814, 4.909, 17.85], [4.882, 10.186, 18.953], [6.308, 9.861, 21.014], [6.404, 3.394, 19.134], [6.415, 4.352, 23.084], [8.162, 3.227, 22.79], [1.162, 7.017, 24.182], [10.367, 2.517, 16.875], [6.39, 7.184, 20.699], [8.163, 5.755, 22.601], [1.065, 5.899, 20.493], [8.012, 7.293, 15.813], [3.03, 9.858, 20.838], [1.161, 0.508, 22.601], [1.177, 9.641, 18.971], [6.422, 9.603, 23.079], [6.386, 8.731, 19.312], [3.452, 5.801, 14.443], [7.0, 9.363, 13.355], [0.973, 7.284, 14.577], [5.794, 7.288, 14.406], [6.533, 1.975, 20.7], [10.082, 1.971, 20.689], [8.717, 6.27, 17.249], [7.879, 0.726, 17.189], [8.004, 10.144, 19.151], [7.684, 7.808, 13.984], [8.418, 4.698, 15.77], [0.756, 4.49, 15.341], [9.413, 3.235, 15.413], [8.332, 2.332, 18.854], [4.62, 4.645, 18.951], [1.594, 5.588, 14.218], [8.229, 1.671, 15.548], [1.209, 0.584, 16.806], [9.432, 8.666, 13.918], [4.503, 1.038, 17.155], [6.33, 1.99, 17.464], [1.012, 9.978, 15.01], [6.723, 9.883, 16.964], [7.988, 7.56, 18.736], [5.849, 0.675, 13.507], [2.259, 7.107, 10.79]]}, "structure_after_r2SCAN": {"cell_angstrom": [10.5, 10.5, 30.0], "elements": "O O Si O O O O Si O O O Si O O O Si O Si Si O O O O O O O Si O Si Si O O O Si O O Si O Si O Si O O O O Si O O Si O Si O O O O Si O O Si O O Si Si O O Si Si O Si Si O O O O Hf O O O O O O O O O Hf Hf O Hf Hf O O Hf O Hf O O O Hf O Hf Hf O O O O O O Hf Hf O O O Hf Hf O O Hf O Hf O O Hf O O O Hf O O O O Hf Hf O Hf O O O Hf O O O O Hf Hf O O O O O O Nb Nb O Nb O O Nb O O Nb O Y O Nb O O O O Y O", "tags": "10001001100001100100101100100110101011111001100111110011100001001111001122121112221222121112211211212121222122111212121122221221111222112111212111111111111111111111111111", "positions_angstrom": [[6.519, 9.253, 10.032], [10.329, 9.98, 5.608], [3.38, 1.358, 6.311], [6.757, 5.049, 8.504], [0.901, 9.246, 9.974], [6.169, 8.656, 5.807], [4.841, 9.188, 7.99], [3.989, 7.255, 10.892], [5.979, 4.826, 13.526], [3.032, 5.545, 5.382], [8.821, 7.913, 5.683], [7.364, 7.682, 6.351], [7.902, 3.769, 6.536], [7.929, 7.147, 10.356], [4.262, 3.281, 12.377], [0.332, 0.782, 6.426], [10.494, 8.426, 7.716], [4.142, 2.086, 9.304], [10.331, 9.633, 8.805], [9.469, 2.91, 8.532], [9.104, 4.814, 10.601], [4.723, 3.605, 9.132], [4.675, 6.2, 9.833], [5.143, 0.829, 9.67], [10.488, 4.592, 6.827], [1.016, 7.548, 5.417], [10.067, 3.754, 9.828], [3.54, 8.05, 6.045], [9.413, 3.357, 6.971], [5.124, 6.178, 13.719], [1.29, 4.576, 12.526], [0.295, 0.471, 8.029], [10.585, 2.725, 10.964], [10.304, 8.426, 6.086], [4.637, 6.905, 12.336], [1.853, 0.997, 5.99], [1.092, 8.141, 11.146], [5.455, 0.503, 15.403], [3.393, 1.922, 12.061], [6.74, 2.368, 12.748], [0.714, 3.021, 12.42], [9.912, 2.078, 6.104], [6.963, 6.157, 6.047], [6.285, 4.407, 11.032], [0.837, 4.626, 9.291], [3.625, 4.202, 6.148], [1.872, 6.428, 7.548], [10.374, 7.085, 11.143], [7.725, 8.424, 9.416], [4.114, 8.818, 10.448], [5.609, 4.857, 9.651], [10.091, 2.854, 13.572], [3.558, 1.579, 7.918], [3.666, 2.724, 5.459], [4.182, 0.624, 12.504], [5.082, 9.71, 9.503], [3.033, 2.047, 10.468], [4.324, 0.111, 5.844], [2.386, 6.914, 6.064], [5.187, 4.408, 6.516], [7.48, 7.823, 7.95], [8.981, 6.305, 11.227], [4.714, 9.126, 6.388], [2.556, 3.998, 7.372], [1.119, 8.954, 12.541], [0.744, 8.691, 14.104], [5.868, 3.651, 12.424], [1.945, 2.056, 12.801], [6.7, 4.818, 6.893], [1.29, 4.928, 7.784], [8.463, 6.367, 12.782], [8.864, 9.576, 9.414], [7.027, 5.362, 24.603], [1.777, 8.116, 22.842], [3.572, 2.889, 19.387], [1.769, 5.388, 22.651], [10.649, 6.795, 20.271], [1.949, 1.511, 18.916], [5.249, 1.781, 19.13], [5.281, 8.118, 22.831], [5.28, 0.143, 22.646], [7.027, 0.112, 24.598], [3.749, 1.853, 17.117], [3.525, 5.363, 24.597], [10.53, 9.236, 23.14], [8.775, 1.399, 24.235], [3.594, 4.279, 21.033], [8.776, 6.648, 24.233], [1.792, 0.266, 20.54], [3.505, 1.507, 20.896], [1.989, 4.142, 19.102], [5.277, 1.401, 24.229], [5.276, 2.866, 22.84], [5.369, 0.458, 20.65], [7.061, 4.213, 20.969], [10.527, 7.801, 24.667], [7.984, 4.768, 18.71], [8.952, 0.607, 20.628], [7.025, 7.803, 24.654], [5.218, 5.643, 20.412], [5.277, 6.653, 24.224], [10.316, 10.108, 17.534], [7.025, 2.553, 24.664], [5.362, 7.189, 18.95], [1.773, 2.864, 22.84], [10.524, 5.359, 24.603], [8.783, 8.113, 22.842], [10.346, 8.468, 18.91], [10.522, 3.983, 23.133], [10.524, 2.551, 24.66], [10.591, 7.178, 17.39], [10.387, 4.266, 20.866], [8.706, 5.605, 20.459], [3.523, 3.984, 23.133], [10.503, 9.557, 20.94], [3.53, 7.802, 24.654], [3.772, 8.501, 19.061], [10.53, 0.11, 24.612], [10.834, 2.882, 18.894], [3.24, 6.725, 20.103], [3.524, 2.552, 24.66], [3.53, 9.235, 23.129], [8.782, 0.137, 22.655], [5.278, 5.388, 22.647], [3.75, 9.64, 17.319], [1.775, 1.399, 24.232], [3.531, 0.111, 24.596], [10.339, 4.583, 17.963], [5.53, 9.765, 18.973], [6.914, 9.476, 21.083], [6.997, 2.975, 19.175], [7.027, 3.984, 23.134], [8.773, 2.859, 22.84], [1.774, 6.65, 24.231], [11.041, 2.238, 16.884], [7.015, 6.777, 20.81], [8.774, 5.387, 22.651], [1.675, 5.511, 20.541], [8.302, 6.798, 15.904], [3.67, 9.465, 20.87], [1.772, 0.141, 22.651], [1.797, 9.201, 19.048], [7.033, 9.236, 23.129], [7.001, 8.305, 19.435], [3.734, 5.682, 14.461], [7.307, 9.12, 13.283], [1.258, 7.11, 14.33], [6.059, 7.165, 14.544], [7.137, 1.566, 20.725], [10.705, 1.59, 20.688], [9.175, 5.899, 17.284], [8.518, 0.358, 17.183], [8.575, 9.736, 19.18], [7.951, 7.641, 14.109], [8.811, 4.265, 15.932], [1.115, 4.332, 15.29], [9.963, 2.975, 15.467], [8.934, 1.974, 18.893], [5.217, 4.237, 19.014], [1.911, 5.418, 14.103], [8.909, 1.335, 15.596], [1.837, 0.282, 16.85], [9.652, 8.547, 14.316], [5.11, 0.625, 17.15], [6.93, 1.548, 17.507], [1.457, 9.726, 15.068], [7.457, 9.486, 16.836], [8.597, 7.153, 18.857], [6.107, 0.438, 13.324], [2.376, 7.138, 11.014]]}, "run_times": ["melt and quench of 2 cells with the learned potential PET-MAD, 64 runs (170 atoms): 3,307 to 7,091 s each on 4 vCPUs (AMD EPYC, Intel Xeon).", "r²SCAN relaxation, 127 runs (170 atoms): 112 to 1,051 s each on 16 vCPUs (AMD EPYC, Intel Xeon).", "HSE06 single point, 4 runs (170 atoms): 429 to 949 s each on 16 vCPUs (AMD EPYC, Intel Xeon)."]}